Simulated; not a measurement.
{"title": "Selective deposition: Hf(MeCp)₂Me₂ [dimethylbis(methylcyclopentadienyl)hafnium] on a layer of the inhibitor BuSH [butanethiol] on amorphous HfO₂ with 6.7 OH per nm²", "layer": {"each_molecule_binds_by": "BuSH + OH* → C₄H₉S* + H₂O", "molecules_in_the_full_cell": 4, "molecules_per_nm2": 3.3, "note": "The layer is taken as given here, whether or not it would form and last at a process's temperature."}, "notation": "A star marks what is bound to the surface, and an inhibitor's group is written as its formula in square brackets.", "series": [{"series": "Selective deposition: Hf(MeCp)₂Me₂ [dimethylbis(methylcyclopentadienyl)hafnium] on a layer of BuSH [butanethiol] on each surface", "what_changes": "the surface"}, {"series": "Selective deposition: each precursor on a layer of BuSH [butanethiol] on amorphous HfO₂ with 6.7 OH per nm²", "what_changes": "the precursor"}, {"series": "Selective deposition: Hf(MeCp)₂Me₂ [dimethylbis(methylcyclopentadienyl)hafnium] on a layer of each inhibitor on amorphous HfO₂ with 6.7 OH per nm²", "what_changes": "the inhibitor"}], "method": {"slab": "The slab was cut from a glass that the learned potential PET-MAD-S 1.6 quenched from the melt, and that r²SCAN+rVV10 relaxed to zero stress. Its lower part is held, and carries three split water molecules. That potential placed the water, and annealed the slab, and r²SCAN+rVV10 then chose among several forms. Learned potentials proposed the layer's packing. For this record DFT relaxed all but the 49 held atoms of the slab's 153 (Hf₂₈C₁₆H₄₆S₄O₅₉), in a periodic cell of 11.05 by 10.82 Å at 92° (1.19 nm²) that is 35 Å high. Those atoms and that height are the full layer's.", "dft": "Plane-wave PAW DFT, with a cutoff of 540 eV (around which the plane waves fade out), the Γ point alone, Gaussian smearing of 0.01 eV and a dipole correction. Each gas is one molecule in a box, at the same cutoff. Structures were converged on r²SCAN+rVV10's own forces, to 0.05 eV/Å, or at worst 0.1, unless a doubt says otherwise, by our optimiser, in which a learned potential only chooses the next point. Each energy is then a single point with a search for lower electronic states, magnetic ones included. The values in HSE06-D3(BJ), optB88-vdW, rev-vdW-DF2 and ωB97M-V are such single points on r²SCAN+rVV10's structures, and not those methods' own minima or saddles.", "search": "The structures were proposed by the potential PET-MAD (PET-MAD-S 1.6, learned from r²SCAN without spin), with D3(BJ) added. For binding, the whole precursor was dropped on the layer from up to 30 starts, and the lowest were briefly annealed with the layer. A reaction's own start counts as bound too, unless the potential's way in to it has a hump that would hinder it. A lower start behind such a hump is noted, or listed as a reaction if it binds by over 1.8 eV. Each search's energies count from the lowest, in DFT, of a few forms of the layer alone, among them any lower one that it had itself made. These reactions were searched, unless a note says otherwise: the sort that is fastest on the clean face and up to two others, at the roomiest places that the layer leaves, and the likeliest of a few sorts of attack on the inhibitor. For each, the precursor was lowered into the layer from up to 30 starts, held with its bonds half made, and annealed. The lowest structures were climbed to saddles, or scanned along those bonds. Where the top was low, the precursor was also drawn back out by stages, to look for a higher point on its way in. DFT then converged the best path's top and its products, but didn't follow the path between them. A saddle has a negative curvature in DFT along the reacting bonds, and may have soft unstable motions besides. Where none was reached, the top is a structure that springs held, without the springs' energy, which can lie above or below the true saddle. Where the way in has a top too, the values are for the one whose free energy at 500 K is estimated to be higher, and each rate takes whichever is higher by its own method and temperature. A second learned potential also annealed some of the best structures, and its structure is used where DFT found that clearly lower. Where that had lowered a saddle much, its products were also relaxed from there, and are given if they're clearly lower. A lower pose or path, or another reaction altogether, may exist.", "warnings": "The optimiser's points go through the program's interface for dynamics, which can warn of a trajectory's energy whenever the search jumps to an unrelated structure. A real change of electronic state at a given structure shows against its single point, and is then listed as a doubt.", "states": "All of these are r²SCAN+rVV10's, unless a key names another method. An atom's number is its place in the cell, and a bonded neighbour is any atom within about 1.3 times the sum of the covalent radii, which at a saddle can be a mere contact. Energies count from the surface before the step, with any arriving gas far away. A slab's gap and edges are those of the whole thin slab at its k-points, surface states and underside included, so they aren't the material's own. The dipole is the whole cell's, and is positive where its positive end is on top. The room above a site is the mean distance to the inhibitors' nearest heavy atom from points 1.5, 3 and 4.5 Å above it, each counted up to 6 Å. Positions are those of the precursor and the atoms that hold it, with the vacuum along +z.", "rates": "Rates are by transition-state theory, from each named method's energies on r²SCAN+rVV10's structures, with a value for each temperature. The spread is the range of the methods' logarithms. rev-vdW-DF2 and optB88-vdW are close kin, so their agreement shows little. Gases are ideal, with their translation, rigid rotation, symmetry number and spin. Calculated vibrations are r²SCAN+rVV10's harmonic ones, of the whole molecule and of the surface's light atoms that it engages. A small imaginary one counts as real, and any under 50 cm⁻¹ is raised to that. Estimated vibrations come from a rule of ours, which turns a gas's rigid motions into soft vibrations and is fitted to calculated ones, so their prefactors are only typical ones. On 919 calculated states, most of them outside that fit, it misses the free energy's thermal part by 12% on average (about 13-fold in a rate at 280 °C), and by far more with bulky ligands, so it's shifted to match a like calculated state where there is one. For a bulky precursor that is bonded or reacting on an insulator's layer, that shift instead comes from fits of ours to how tightly its structure is held, made on about 4,000 calculated states. With each face left out in turn, they miss those states' thermal part by 5% on average (about threefold in a rate at 250 °C). They're less sure in the most crowded states, and at a top that is no saddle. Where a large freed ligand's level on a layer has only an estimate, that is corrected by its mean miss on the clean faces for which we calculated the vibrations. Every site is taken to cover 0.2 nm², to match the calculated one, to ignore its neighbours and to trap each molecule that strikes it while it's empty. Desorption follows from that by detailed balance. “At once” marks a constant over kT/h, about 10¹³ s⁻¹, where this theory fails and no spread is given. A reaction's rate is how fast an unreacted site is converted for good, if that were its only reaction. A product can fall back until its by-product leaves, or until a further step uses it up, which is assumed to take a second. Only the time that a site spends unreacted is counted, so a rate can exceed that step's. The rate includes the wait for a molecule, so it can't exceed the collisions, and methods that all reach that limit may still differ on the barrier. Tunnelling, other conformers and a weakly bound molecule's free gliding are left out, so the spread isn't the whole error. These are single steps on an ideal face, and not rates of growth."}, "known_errors": ["This method's transition states missed our check against measurements: r²SCAN+rVV10 put 18 of 19, mostly of small molecules on silicon and metals, lower against the gas than experiments do, and was off by 0.38 eV on average (76% of their mean size, or 3.7 decades in a rate at 250 °C), and rev-vdW-DF2 by 0.30 eV (59%). A second check judged r²SCAN+rVV10's mean errors by pass marks that we fixed beforehand. Its measurements are mostly of small molecules, and its desorptions mostly of weakly bound ones, near 200 K. The 55 free-energy barriers to desorption from metals were 22% off, mostly too high, which passes, but is no better than guessing one value for all (rev-vdW-DF2 was 30% off, mostly too low, and misses). Without Au and Ag r²SCAN+rVV10's error is 32%, which would miss. The 31 on bare oxides and graphite were 18% off, which passes (rev-vdW-DF2 was 29% off, and misses). The 20 prefactors of desorption were 1.5 decades off, mostly too high, which only just passes, but is no better than guessing one value for all. The 16 free-energy barriers to a first reaction on metals were 26% off, mostly too low, which misses (rev-vdW-DF2 was 26% off, mostly too low, and misses). The 14 free-energy barriers to a layer's decomposition on metals were 51% off, mostly too high, which misses, and is no better than guessing one value for all (rev-vdW-DF2 was 50% off, and misses). The worst was four times too high, in a perfect layer that left its fragments no free site, and 3 more layers gave no value. The 10 chances that a precursor reacts at a collision were 4.2 decades off, too high in 8, which misses, and is no better than guessing one value for all (rev-vdW-DF2 was 4.0 decades off, too high in 8, and misses). About half of those references are our estimates from the dose that saturates a face, whereas the calculation is for its best site. The 12 chances that H₂ or CH₄ reacts at a collision with a metal were 1.6 decades off, too high in 12, which passes (rev-vdW-DF2 was 1.0 decades off, too high in 10, and passes). The 43 full layers' densities were 27% off, which misses. On metals the outcome was right for 42 of 43 molecules that react on heating, and 18 of 27 that leave whole, which misses. Another 5 of its slowest cases hadn't ended. No rate was checked for a precursor of Mo, Ru or Hf, on a native oxide, or for any precursor on a layer.", "The layer is one packing in a small periodic cell, on an ideal slab, and a missing molecule repeats in every cell. A real layer has a range of gaps, and boundaries and dirt, and can spread aside to make room. A co-reactant can also change it, as by hydrolysing a silane's remaining ligands. So these numbers don't say whether a real film grows. No barrier in a layer has been checked against a measurement.", "Forty cases on layers were searched again, from another seed and with twice the effort. In r²SCAN+rVV10, 76 bound states moved by 0.06 eV on average (5% of the binding), and three were lower by 0.2 to 0.9 eV. 126 reactions' tops moved by 0.15 eV (13% of their mean distance from the gas's level): 12 were lower by 0.2 to 1.3 eV, and 14 higher by 0.2 to 1.0. So the fastest rate at 250 °C moved over a hundredfold on 17 of 75 faces. Both searches share their potentials and their rules for sites, and can miss the same path.", "Outside the rates, energies are electronic ones, extrapolated to no smearing, with no zero-point, thermal or entropy terms and no spin–orbit coupling. They hold for this slab and coverage, and the slab's size wasn't varied for this case.", "These are calculated steps on ideal slabs, and no forecast of whether or where a film grows, even where the methods agree. A rule that we built on such steps called 22 of 50 published cases of selective deposition rightly (44%), where always saying “no selectivity” gets 25."], "doubts": ["This is one patch of 1.2 nm² of one glass, whose sites differ from each other and from other patches'."], "on_the_full_layer": {"the_layer_alone": {"room_above_the_roomiest_site_Å": 2.7, "gap_eV": {"r²SCAN+rVV10": 3.86, "HSE06-D3(BJ)": 4.75}, "band_edges_from_the_vacuum_eV": {"r²SCAN+rVV10": {"highest_filled": -5.71, "lowest_empty": -1.85}, "HSE06-D3(BJ)": {"highest_filled": -6.21, "lowest_empty": -1.46}}, "dipole_e_Å": 0.21}, "binding": {"value": {"quantity": "adsorption energy of the whole precursor, which is negative where it binds", "eV": {"r²SCAN+rVV10": -0.8, "HSE06-D3(BJ)": -0.85, "optB88-vdW": -1.09, "rev-vdW-DF2": -0.73, "ωB97M-V": -0.96}, "agreement": "The slab's 5 methods with dispersion agree on the sign, and span 0.36 eV, or 45% of r²SCAN+rVV10's value."}, "held_by": "no bond or hydrogen bond, going by distances", "shortest_distances_Å": {"its H to an inhibitor's S": 2.94}, "height_of_its_Hf_above_the_undisturbed_layer's_highest_heavy_atom_Å": 1.5, "bader_charge_of_the_bound_molecule_e": 0.01}, "reactions": [{"sort": "exchange of its Me with the face's O–H", "equation": "O–H* + Hf(MeCp)₂Me₂ → O–Hf(MeCp)₂Me* + CH₄"}, {"sort": "exchange of its MeCp with the face's O–H", "equation": "O–H* + Hf(MeCp)₂Me₂ → O–Hf(MeCp)Me₂* + MeCpH"}, {"sort": "an attack at the S that anchors the inhibitor, with a ligand going to the face's Hf", "equation": "[C₄H₉S]* + Hf(MeCp)₂Me₂ → Me* + [C₄H₉S]Hf(MeCp)₂Me"}], "not_searched": ["The clean face's reaction Hf(MeCp)₂Me₂ → Hf(MeCp)₂Me* + Me* wasn't searched here."], "rates": {"celsius": [150, 250, 350], "gas_pressure_Pa": 10, "log10_collisions_with_a_site_per_second": [4.1, 4.1, 4.0], "the_whole_molecule": {"vibrations": "estimated", "entropy_of_adsorption_J_per_mol_K_at_250_C_and_1_bar": -201, "desorption": {"log10_prefactor_per_second_at_250_C": 18.4, "arrhenius_activation_energy_eV_at_250_C": {"r²SCAN+rVV10": 0.69, "rev-vdW-DF2": 0.61, "optB88-vdW": 0.97, "HSE06-D3(BJ)": 0.73, "ωB97M-V": 0.85}, "log10_rate_constant_per_second": {"r²SCAN+rVV10": [10.1, 11.7, 12.8], "rev-vdW-DF2": [11.0, 12.4, "at once"], "optB88-vdW": [6.7, 9.0, 10.5], "HSE06-D3(BJ)": [9.6, 11.3, 12.4], "ωB97M-V": [8.3, 10.2, 11.5], "spread": [4.3, 3.4, null]}}, "log10_share_of_sites_taken_if_it_did_not_react": {"r²SCAN+rVV10": [-6.0, -7.6, -8.7], "rev-vdW-DF2": [-6.9, -8.4, -9.3], "optB88-vdW": [-2.6, -4.9, -6.4], "HSE06-D3(BJ)": [-5.5, -7.2, -8.4], "ωB97M-V": [-4.1, -6.1, -7.5], "spread": [4.3, 3.5, 2.9]}}, "reactions": [{"equation": "O–H* + Hf(MeCp)₂Me₂ → O–Hf(MeCp)₂Me* + CH₄"}, {"equation": "O–H* + Hf(MeCp)₂Me₂ → O–Hf(MeCp)Me₂* + MeCpH"}, {"equation": "[C₄H₉S]* + Hf(MeCp)₂Me₂ → Me* + [C₄H₉S]Hf(MeCp)₂Me, where the inhibitor's group is in square brackets", "vibrations": "calculated and estimated", "over_its_transition_state_from_the_bound_molecule": {"log10_prefactor_per_second_at_250_C": 10.9, "arrhenius_activation_energy_eV_at_250_C": {"r²SCAN+rVV10": 1.42, "rev-vdW-DF2": 1.53, "optB88-vdW": 1.47, "HSE06-D3(BJ)": 1.45, "ωB97M-V": 1.28}, "log10_rate_constant_per_second": {"r²SCAN+rVV10": [-6.1, -2.8, -0.6], "rev-vdW-DF2": [-7.4, -3.9, -1.5], "optB88-vdW": [-6.6, -3.2, -1.0], "HSE06-D3(BJ)": [-6.3, -3.1, -0.8], "ωB97M-V": [-4.3, -1.4, 0.6], "spread": [3.1, 2.5, 2.1]}}, "log10_reverse_rate_constant_per_second": {"r²SCAN+rVV10": [11.4, 11.6, 11.7], "rev-vdW-DF2": [11.4, 11.6, 11.7], "optB88-vdW": [11.4, 11.5, 11.6], "HSE06-D3(BJ)": [11.2, 11.4, 11.6], "ωB97M-V": [11.1, 11.3, 11.5], "spread": [0.3, 0.3, 0.2]}, "log10_chance_that_a_colliding_molecule_reacts_before_it_leaves": {"r²SCAN+rVV10": [-16.2, -14.5, -13.4], "rev-vdW-DF2": [-18.4, -16.3, -14.9], "optB88-vdW": [-13.3, -12.2, -11.5], "HSE06-D3(BJ)": [-16.0, -14.4, -13.2], "ωB97M-V": [-12.6, -11.6, -11.0], "spread": [5.8, 4.7, 3.9]}, "log10_rate_per_site_per_second_if_it_were_the_only_reaction": {"r²SCAN+rVV10": [-12.1, -10.5, -9.4], "rev-vdW-DF2": [-14.3, -12.2, -10.8], "optB88-vdW": [-9.2, -8.1, -7.4], "HSE06-D3(BJ)": [-11.8, -10.3, -9.2], "ωB97M-V": [-8.5, -7.6, -6.9], "spread": [5.8, 4.6, 3.9]}}]}}, "on_the_layer_with_one_molecule_missing": {"the_layer_alone": {"room_above_the_roomiest_site_Å": 3.8, "gap_eV": {"r²SCAN+rVV10": 4.25, "HSE06-D3(BJ)": 5.17}, "band_edges_from_the_vacuum_eV": {"r²SCAN+rVV10": {"highest_filled": -5.83, "lowest_empty": -1.59}, "HSE06-D3(BJ)": {"highest_filled": -6.34, "lowest_empty": -1.17}}, "dipole_e_Å": 0.38}, "binding": {"value": {"quantity": "adsorption energy of the whole precursor, which is negative where it binds", "eV": {"r²SCAN+rVV10": -0.87, "HSE06-D3(BJ)": -0.99, "optB88-vdW": -1.17, "rev-vdW-DF2": -0.83, "ωB97M-V": -1.02}, "agreement": "The slab's 5 methods with dispersion agree on the sign, and span 0.34 eV, or 39% of r²SCAN+rVV10's value."}, "held_by": "no bond or hydrogen bond, going by distances", "shortest_distances_Å": {"its C to an inhibitor's H": 2.4}, "height_of_its_Hf_above_the_undisturbed_layer's_highest_heavy_atom_Å": 2.1, "bader_charge_of_the_bound_molecule_e": 0.0}, "reactions": [{"sort": "exchange of its Me with the face's O–H", "equation": "O–H* + Hf(MeCp)₂Me₂ → O–Hf(MeCp)₂Me* + CH₄", "outcome": "DFT converged a saddle, which in the learned potential leads from the whole precursor to the products. On the way in between the inhibitors, the potential found no hump that lay above both its own top of the reaction and a level 1.1 eV under the gas.", "values": [{"quantity": "energy of the saddle, from the layer and the gas apart", "eV": {"r²SCAN+rVV10": -0.47, "HSE06-D3(BJ)": -0.53, "optB88-vdW": -0.69, "rev-vdW-DF2": -0.33, "ωB97M-V": -0.56}, "agreement": "The slab's 5 methods with dispersion agree on the sign, and span 0.36 eV, or 77% of r²SCAN+rVV10's value."}, {"quantity": "barrier, from the bound precursor to the saddle", "eV": {"r²SCAN+rVV10": 0.41, "HSE06-D3(BJ)": 0.46, "optB88-vdW": 0.48, "rev-vdW-DF2": 0.5, "ωB97M-V": 0.46}, "agreement": "The slab's 5 methods with dispersion span 0.09 eV, or 22% of r²SCAN+rVV10's value."}, {"quantity": "that top less the same reaction's on the clean face, each from its own reactants apart, in its own cell and at its own best site, which needn't be the same one", "eV": {"r²SCAN+rVV10": 0.05, "HSE06-D3(BJ)": 0.1, "optB88-vdW": -0.1, "rev-vdW-DF2": -0.04, "ωB97M-V": -0.12}, "agreement": "The slab's 5 methods with dispersion disagree on the sign, and span 0.22 eV, about a value near zero."}, {"quantity": "reaction energy with all the products on the surface, from the layer and the gas apart", "eV": {"r²SCAN+rVV10": -2.64, "HSE06-D3(BJ)": -2.71, "optB88-vdW": -2.92, "rev-vdW-DF2": -2.42, "ωB97M-V": -2.88}, "agreement": "The slab's 5 methods with dispersion agree on the sign, and span 0.50 eV, or 19% of r²SCAN+rVV10's value."}, {"quantity": "reaction energy with its last product in the gas, from the layer and the gas apart", "eV": {"r²SCAN+rVV10": -2.57, "HSE06-D3(BJ)": -2.68, "optB88-vdW": -2.83, "rev-vdW-DF2": -2.42, "ωB97M-V": -2.75}, "agreement": "The slab's 5 methods with dispersion agree on the sign, and span 0.41 eV, or 16% of r²SCAN+rVV10's value."}], "states": [{"state": "the reaction's top", "energy_eV": -0.47, "lengths_Å": {"H99–C169": 1.54, "Hf142–O98": 2.26, "O98–H99": 1.09, "Hf142–C169": 2.56}, "height_of_its_Hf_above_the_undisturbed_layer's_highest_heavy_atom_Å": 0.4, "bonded_neighbours_Å": {"O98": "H99 1.09, Hf55 2.01, Hf142 2.26", "H99": "O98 1.09, Hf142 2.15", "Hf142": "H99 2.15, O98 2.26, 12 C at 2.28 to 2.59", "C169": "H171 1.09, H170 1.10, H172 1.10, Hf142 2.56"}, "bader_charges_e": {"O98": -1.31, "H99": 0.51, "Hf142": 2.22, "C169": -0.45}, "gap_eV": {"r²SCAN+rVV10": 3.54, "HSE06-D3(BJ)": 4.42}, "dipole_e_Å": 0.49}, {"state": "the products on the surface", "energy_eV": -2.64, "lengths_Å": {"H99–C169": 1.09, "Hf142–O98": 1.97, "O98–H99": 4.68, "Hf142–C169": 4.75}, "height_of_its_Hf_above_the_undisturbed_layer's_highest_heavy_atom_Å": -0.2, "bonded_neighbours_Å": {"O98": "Hf55 1.96, Hf142 1.97", "H99": "C169 1.09", "Hf142": "O98 1.97, 11 C at 2.24 to 2.63", "C169": "H99 1.09, H170 1.09, H172 1.09, H171 1.09"}, "bader_charges_e": {"O98": -1.29, "H99": 0.01, "Hf142": 2.27, "C169": 0.0}, "gap_eV": {"r²SCAN+rVV10": 4.04, "HSE06-D3(BJ)": 4.88}, "dipole_e_Å": 0.52}, {"state": "the surface without what leaves", "energy_eV": -2.57, "lengths_Å": {"Hf142–O98": 1.96}, "height_of_its_Hf_above_the_undisturbed_layer's_highest_heavy_atom_Å": -0.2, "bonded_neighbours_Å": {"O98": "Hf55 1.96, Hf142 1.96", "Hf142": "O98 1.96, 11 C at 2.25 to 2.62"}, "bader_charges_e": {"O98": -1.29, "Hf142": 2.28}, "gap_eV": {"r²SCAN+rVV10": 4.02, "HSE06-D3(BJ)": 4.86}, "dipole_e_Å": 0.51}], "positions_Å": {"the reaction's top": "Hf55 4.49 5.56 16.98; O98 3.92 4.86 18.78; H99 4.27 3.89 19.14; Hf142 3.68 4.72 21.03; C143 4.59 5.10 23.37; C144 5.12 3.85 22.93; C145 4.92 2.53 23.59; C146 6.01 4.14 21.86; C147 5.99 5.53 21.62; C148 5.12 6.12 22.56; H149 3.90 5.24 24.19; H150 5.66 2.39 24.40; H151 5.06 1.70 22.89; H152 3.93 2.44 24.04; H153 6.58 3.40 21.32; H154 6.52 6.05 20.84; H155 4.89 7.17 22.64; C156 1.36 5.19 21.94; C157 1.14 4.87 20.57; C158 0.52 5.76 19.55; C159 1.54 3.53 20.39; C160 1.98 3.01 21.64; C161 1.85 4.04 22.60; H162 1.18 6.15 22.39; H163 0.90 5.54 18.54; H164 0.68 6.81 19.76; H165 -0.57 5.60 19.53; H166 1.52 2.99 19.46; H167 2.34 2.01 21.82; H168 2.08 3.96 23.65; C169 4.50 2.57 19.90; H170 3.80 1.97 19.30; H171 4.53 2.10 20.89; H172 5.50 2.43 19.47; C173 3.42 6.93 20.48; H174 2.74 7.00 19.64; H175 3.06 7.59 21.28; H176 4.39 7.33 20.14"}}, {"sort": "exchange of its MeCp with the face's O–H", "equation": "O–H* + Hf(MeCp)₂Me₂ → O–Hf(MeCp)Me₂* + MeCpH"}, {"sort": "an attack at the S that anchors the inhibitor, with a ligand going to the face's Hf", "equation": "[C₄H₉S]* + Hf(MeCp)₂Me₂ → Me* + [C₄H₉S]Hf(MeCp)₂Me", "outcome": "DFT converged a saddle. On the way in between the inhibitors, the potential found no hump that lay above both its own top of the reaction and a level 1.1 eV under the gas.", "doubts": ["Some of these results are doubtful; see the notes after them."], "values": [{"quantity": "energy of the saddle, from the layer and the gas apart", "eV": {"r²SCAN+rVV10": 0.41, "HSE06-D3(BJ)": 0.31, "optB88-vdW": 0.23, "rev-vdW-DF2": 0.59, "ωB97M-V": 0.17}, "agreement": "The slab's 5 methods with dispersion agree on the sign, and span 0.42 eV, or 102% of r²SCAN+rVV10's value."}, {"quantity": "barrier, from the bound precursor to the saddle", "eV": {"r²SCAN+rVV10": 1.29, "HSE06-D3(BJ)": 1.3, "optB88-vdW": 1.4, "rev-vdW-DF2": 1.41, "ωB97M-V": 1.18}, "agreement": "The slab's 5 methods with dispersion span 0.23 eV, or 18% of r²SCAN+rVV10's value."}, {"quantity": "reaction energy with all the products on the surface, from the layer and the gas apart", "eV": {"r²SCAN+rVV10": 0.42, "HSE06-D3(BJ)": 0.23, "optB88-vdW": 0.19, "rev-vdW-DF2": 0.59, "ωB97M-V": 0.12}, "agreement": "The slab's 5 methods with dispersion agree on the sign, and span 0.47 eV, or 112% of r²SCAN+rVV10's value."}, {"quantity": "reaction energy with its last product in the gas, from the layer and the gas apart", "eV": {"r²SCAN+rVV10": 0.89, "HSE06-D3(BJ)": 1.08, "optB88-vdW": 0.98, "rev-vdW-DF2": 0.81, "ωB97M-V": 1.0}, "agreement": "The slab's 5 methods with dispersion agree on the sign, and span 0.27 eV, or 30% of r²SCAN+rVV10's value."}], "states": [{"state": "the reaction's top", "energy_eV": 0.41, "lengths_Å": {"Hf142–S132": 2.9, "C169–Hf55": 2.51, "Hf142–C169": 2.56, "S132–Hf55": 3.02}, "height_of_its_Hf_above_the_undisturbed_layer's_highest_heavy_atom_Å": -0.1, "bonded_neighbours_Å": {"Hf55": "O80 2.01, O98 2.03, O72 2.14, O70 2.16, O92 2.19, C169 2.51, S132 3.02", "S132": "C131 1.83, Hf71 2.77, Hf142 2.90, Hf55 3.02", "Hf142": "12 C at 2.27 to 2.63, H171 2.33, S132 2.90", "C169": "H172 1.08, H170 1.08, H171 1.08, Hf55 2.51, Hf142 2.56"}, "bader_charges_e": {"Hf55": 2.66, "S132": -0.68, "Hf142": 2.14, "C169": -0.56}, "gap_eV": {"r²SCAN+rVV10": 3.51, "HSE06-D3(BJ)": 4.33}, "dipole_e_Å": 0.7}, {"state": "the products on the surface", "energy_eV": 0.42, "lengths_Å": {"Hf142–S132": 2.59, "C169–Hf55": 2.26, "Hf142–C169": 4.08, "S132–Hf55": 3.87}, "height_of_its_Hf_above_the_undisturbed_layer's_highest_heavy_atom_Å": -0.1, "bonded_neighbours_Å": {"Hf55": "O98 2.02, O80 2.07, O72 2.12, O92 2.18, O70 2.23, C169 2.26", "S132": "C131 1.84, Hf142 2.59, Hf71 3.13", "Hf142": "11 C at 2.23 to 2.55, S132 2.59", "C169": "H170 1.09, H172 1.10, H171 1.10, Hf55 2.26"}, "bader_charges_e": {"Hf55": 2.67, "S132": -0.67, "Hf142": 2.15, "C169": -0.46}, "gap_eV": {"r²SCAN+rVV10": 2.82, "HSE06-D3(BJ)": 3.74}, "dipole_e_Å": 0.85}, {"state": "the surface without what leaves", "energy_eV": 0.89, "lengths_Å": {"C169–Hf55": 2.57}, "bonded_neighbours_Å": {"Hf55": "O80 1.95, O98 2.00, O72 2.10, O70 2.11, O92 2.23, C169 2.57", "C169": "H171 1.09, H170 1.10, H172 1.11, Hf71 2.39, Hf55 2.57"}, "bader_charges_e": {"Hf55": 2.67, "C169": -0.58}, "gap_eV": {"r²SCAN+rVV10": 4.25, "HSE06-D3(BJ)": 5.17}, "dipole_e_Å": 0.38}], "notes_on_the_results": {"doubts": ["The surface without what leaves was built afresh from the undisturbed layer, which gave a lower form than the search's own. No path to that form was searched."]}}], "not_searched": ["The clean face's reaction Hf(MeCp)₂Me₂ → Hf(MeCp)₂Me* + Me* wasn't searched here."], "rates": {"celsius": [150, 250, 350], "gas_pressure_Pa": 10, "log10_collisions_with_a_site_per_second": [4.1, 4.1, 4.0], "the_whole_molecule": {"vibrations": "estimated", "entropy_of_adsorption_J_per_mol_K_at_250_C_and_1_bar": -201, "desorption": {"log10_prefactor_per_second_at_250_C": 18.4, "arrhenius_activation_energy_eV_at_250_C": {"r²SCAN+rVV10": 0.76, "rev-vdW-DF2": 0.71, "optB88-vdW": 1.05, "HSE06-D3(BJ)": 0.88, "ωB97M-V": 0.9}, "log10_rate_constant_per_second": {"r²SCAN+rVV10": [9.3, 11.0, 12.2], "rev-vdW-DF2": [9.8, 11.5, 12.6], "optB88-vdW": [5.8, 8.2, 9.8], "HSE06-D3(BJ)": [7.9, 9.9, 11.3], "ωB97M-V": [7.6, 9.7, 11.0], "spread": [4.0, 3.3, 2.8]}}, "log10_share_of_sites_taken_if_it_did_not_react": {"r²SCAN+rVV10": [-5.2, -7.0, -8.2], "rev-vdW-DF2": [-5.7, -7.4, -8.5], "optB88-vdW": [-1.7, -4.1, -5.8], "HSE06-D3(BJ)": [-3.8, -5.8, -7.2], "ωB97M-V": [-3.4, -5.6, -7.0], "spread": [4.0, 3.3, 2.7]}}, "reactions": [{"equation": "O–H* + Hf(MeCp)₂Me₂ → O–Hf(MeCp)₂Me* + CH₄", "vibrations": "calculated and estimated", "over_its_transition_state_from_the_bound_molecule": {"log10_prefactor_per_second_at_250_C": 11.7, "arrhenius_activation_energy_eV_at_250_C": {"r²SCAN+rVV10": 0.34, "rev-vdW-DF2": 0.44, "optB88-vdW": 0.41, "HSE06-D3(BJ)": 0.4, "ωB97M-V": 0.4}, "log10_rate_constant_per_second": {"r²SCAN+rVV10": [7.6, 8.4, 8.9], "rev-vdW-DF2": [6.5, 7.5, 8.2], "optB88-vdW": [6.8, 7.7, 8.4], "HSE06-D3(BJ)": [6.9, 7.9, 8.5], "ωB97M-V": [7.0, 7.9, 8.5], "spread": [1.1, 0.9, 0.7]}}, "log10_reverse_rate_constant_per_second": {"r²SCAN+rVV10": [-12.6, -7.9, -4.7], "rev-vdW-DF2": [-11.6, -7.1, -4.0], "optB88-vdW": [-13.3, -8.5, -5.2], "HSE06-D3(BJ)": [-12.8, -8.0, -4.8], "ωB97M-V": [-14.4, -9.3, -5.9], "spread": [2.8, 2.2, 1.9]}, "desorption_of_its_by_product": "at once", "log10_chance_that_a_colliding_molecule_reacts_before_it_leaves": {"r²SCAN+rVV10": [-1.7, -2.6, -3.3], "rev-vdW-DF2": [-3.3, -4.0, -4.4], "optB88-vdW": [0.0, -0.6, -1.5], "HSE06-D3(BJ)": [-1.0, -2.1, -2.8], "ωB97M-V": [-0.7, -1.8, -2.5], "spread": [3.3, 3.4, 2.9]}, "log10_rate_per_site_per_second_if_it_were_the_only_reaction": {"r²SCAN+rVV10": [2.5, 1.5, 0.8], "rev-vdW-DF2": [0.8, 0.1, -0.4], "optB88-vdW": [4.1, 3.5, 2.6], "HSE06-D3(BJ)": [3.1, 2.0, 1.3], "ωB97M-V": [3.4, 2.3, 1.5], "spread": [3.3, 3.4, 3.0]}}, {"equation": "O–H* + Hf(MeCp)₂Me₂ → O–Hf(MeCp)Me₂* + MeCpH"}, {"equation": "[C₄H₉S]* + Hf(MeCp)₂Me₂ → Me* + [C₄H₉S]Hf(MeCp)₂Me, where the inhibitor's group is in square brackets", "vibrations": "estimated", "over_its_transition_state_from_the_bound_molecule": {"log10_prefactor_per_second_at_250_C": 11.6, "log10_rate_constant_per_second": {"r²SCAN+rVV10": [-4.0, -1.0, 1.0], "rev-vdW-DF2": [-5.5, -2.2, 0.0], "optB88-vdW": [-5.3, -2.1, 0.1], "HSE06-D3(BJ)": [-4.1, -1.1, 0.9], "ωB97M-V": [-2.8, 0.0, 1.8], "spread": [2.7, 2.2, 1.8]}}, "log10_rate_per_site_per_second_if_it_were_the_only_reaction": {"r²SCAN+rVV10": [-9.2, -8.0, -7.2], "rev-vdW-DF2": [-11.2, -9.7, -8.6], "optB88-vdW": [-7.4, -6.2, -5.7], "HSE06-D3(BJ)": [-8.4, -7.0, -6.3], "ωB97M-V": [-7.4, -5.7, -5.2], "spread": [3.8, 4.0, 3.4]}}]}}, "run_times": ["annealing of the layer with the learned potential PET-MAD and D3(BJ), 2 runs (141 to 153 atoms): 568 to 1,137 s each on 16 vCPUs (AMD EPYC).", "search for the precursor's poses on the layer with the learned potential PET-MAD and D3(BJ), 2 runs (176 to 188 atoms): 660 to 912 s each on 16 vCPUs (AMD EPYC, Intel Xeon).", "search for the precursor's reaction in the layer with the learned potential PET-MAD and D3(BJ), 6 runs (176 to 188 atoms): 3,027 to 3,278 s each on 16 vCPUs (AMD EPYC).", "r²SCAN+rVV10 relaxation of a molecule in the DFT code, with the learned potential PET-MAD choosing the steps, 3 runs (35 to 45 atoms): 57 to 211 s each on 16 vCPUs (AMD EPYC, Intel Xeon).", "r²SCAN+rVV10 single point of a molecule in the DFT code, with a search for lower electronic states, 3 runs (35 to 45 atoms): 74 to 241 s each on 16 vCPUs (AMD EPYC, Intel Xeon).", "r²SCAN+rVV10 relaxation, with the learned potential PET-MAD choosing the steps, 32 runs (131 to 188 atoms): 50 to 456 s each on 16 vCPUs (AMD EPYC, Intel Xeon).", "anneals by molecular dynamics, and relaxations with a learned potential, and not DFT, 8 runs (176 to 188 atoms): 62 to 213 s each on one shared H100.", "r²SCAN+rVV10 single point, with a search for lower electronic states, 24 runs (131 to 188 atoms): 119 to 681 s each on 16 vCPUs (AMD EPYC, Intel Xeon).", "r²SCAN+rVV10 search for a saddle in the DFT code, with the learned potential PET-MAD choosing the steps, 11 runs (176 to 188 atoms): 78 to 454 s each on 16 vCPUs (AMD EPYC, Intel Xeon).", "r²SCAN+rVV10 relaxation of a molecule in the DFT code, with the learned potential PET-MAD choosing the steps, 2 runs (5 to 14 atoms): 27 to 28 s each on 8 vCPUs (AMD EPYC).", "r²SCAN+rVV10 single point of a molecule in the DFT code, with a search for lower electronic states, 2 runs (5 to 14 atoms): 23 to 49 s each on 8 vCPUs (AMD EPYC).", "rev-vdW-DF2 single point, with a search for lower electronic states, 3 runs (131 to 153 atoms): 88 to 115 s each on 16 vCPUs (AMD EPYC).", "optB88-vdW single point, with a search for lower electronic states, 3 runs (131 to 153 atoms): 58 to 107 s each on 16 vCPUs (AMD EPYC).", "HSE06-D3(BJ) single point, with a search for lower electronic states, 2 runs (141 to 153 atoms): 23 to 24 s each on one H200.", "ωB97M-V single point, with a search for lower electronic states (153 atoms): 51 s on one H100.", "rev-vdW-DF2 single point of a molecule in the DFT code, with a search for lower electronic states, 3 runs (35 to 45 atoms): 34 to 101 s each on 16 vCPUs (AMD EPYC, Intel Xeon).", "optB88-vdW single point of a molecule in the DFT code, with a search for lower electronic states, 3 runs (35 to 45 atoms): 38 to 44 s each on 16 vCPUs (AMD EPYC).", "HSE06-D3(BJ) single point of a molecule in the DFT code, with a search for lower electronic states (35 atoms): 10 s on one H200.", "ωB97M-V single point of a molecule in the DFT code, with a search for lower electronic states (35 atoms): 29 s on one H200.", "rev-vdW-DF2 single point of a molecule in the DFT code, with a search for lower electronic states, 2 runs (5 to 14 atoms): 16 to 30 s each on 8 vCPUs (AMD EPYC).", "optB88-vdW single point of a molecule in the DFT code, with a search for lower electronic states, 2 runs (5 to 14 atoms): 17 to 28 s each on 8 vCPUs (AMD EPYC).", "HSE06-D3(BJ) single point of a molecule in the DFT code, with a search for lower electronic states, 2 runs (5 to 14 atoms): 14 to 113 s each on 8 vCPUs (AMD EPYC, Intel Xeon).", "ωB97M-V single point of a molecule in the DFT code, with a search for lower electronic states, 2 runs (5 to 14 atoms): 60 to 274 s each on 8 vCPUs (AMD EPYC, Intel Xeon).", "HSE06-D3(BJ) single point of a molecule in the DFT code, with a search for lower electronic states, 2 runs (45 atoms): 121 to 165 s each on 16 vCPUs (Intel Xeon).", "ωB97M-V single point of a molecule in the DFT code, with a search for lower electronic states, 2 runs (45 atoms): 528 to 669 s each on 16 vCPUs (AMD EPYC, Intel Xeon).", "rev-vdW-DF2 single points on 10 structures in the DFT code, with a search for lower electronic states, 2 runs (176 to 188 atoms): 721 to 952 s each on 16 vCPUs (AMD EPYC, Intel Xeon).", "optB88-vdW single points on 10 structures in the DFT code, with a search for lower electronic states, 2 runs (176 to 188 atoms): 1,119 to 2,227 s each on 16 vCPUs (Intel Xeon).", "HSE06-D3(BJ) single points on 10 structures in the DFT code, with a search for lower electronic states, 2 runs (176 to 188 atoms): 5,105 to 5,950 s each on 16 vCPUs (AMD EPYC).", "a run of the DFT code that needed more memory (188 atoms): 45,863 s on 16 vCPUs (Intel Xeon).", "ωB97M-V single points on 10 structures in the DFT code, with a search for lower electronic states (188 atoms): 15,687 s on 32 vCPUs (Intel Xeon).", "r²SCAN+rVV10 force constants by finite differences in the DFT code, 9 runs (35 to 188 atoms): 212 to 2,489 s each on 16 vCPUs (AMD EPYC).", "ωB97M-V single point, with a search for lower electronic states (141 atoms): 43 s on one H200.", "ωB97M-V single points on 10 structures in the DFT code, with a search for lower electronic states (176 atoms): 19,741 s on 16 vCPUs (AMD EPYC).", "HSE06-D3(BJ) single point, with a search for lower electronic states (131 atoms): 479 s on 16 vCPUs (AMD EPYC).", "ωB97M-V single point, with a search for lower electronic states (131 atoms): 1,578 s on 16 vCPUs (AMD EPYC)."]}